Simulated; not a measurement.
{"formula": "BaZrO3", "space_group": "Pm-3m", "property": "an insulator's quasiparticle gap, as photoemission measures it", "method": {"name": "G₀W₀, starting from the crystal as relaxed in r²SCAN", "program": "dft", "settings": {"start": "HSE06"}, "as_run": ["G₀W₀ from HSE06, by the DFT code, on the structure that r²SCAN relaxed in the DFT code, with the screening's full dependence on frequency and without spin–orbit coupling or phonons."], "by_quantity": ["band gap, least direct gap: G₀W₀ from HSE06"], "in_general": "One step of many-body perturbation theory corrects a starting functional's band edges for screened exchange and correlation. Excitons, phonons and spin–orbit coupling, which usually lower absorption edges, are left out. Started from r²SCAN it averaged 0.1 eV above 24 simple solids' measured gaps, and started from HSE06 0.3, scattering by 0.2. From r²SCAN, shallow filled d levels left gaps too narrow, by 1.4 eV in CuCl and 0.5 in ZnO, probably partly because our basis is incomplete. The DFT code calculates the quasiparticle levels. Our own scripts extrapolate them in plane waves and k-points, interpolate the corrections onto the crystal's denser bands, and for heavy atoms may estimate spin–orbit coupling from its effect in r²SCAN."}, "notes": ["G₀W₀ from HSE06, by the DFT code, on the structure that r²SCAN relaxed in the DFT code, with the screening's full dependence on frequency and without spin–orbit coupling or phonons."], "values": {"band_gap_by_G₀W₀_from_HSE06_in_eV": 5.55, "least_direct_gap_by_G₀W₀_from_HSE06_in_eV": 5.89, "excess_of_the_least_direct_gap_over_the_band_gap_by_G₀W₀_from_HSE06_in_eV": 0.34}, "structure": {"cell": {"a": 4.205}, "sites": [["Ba", "1a", 0, 0, 0], ["Zr", "1b", 0.5, 0.5, 0.5], ["O", "3c", 0, 0.5, 0.5]], "relaxed_in": "r²SCAN", "starting_structure": "a measured one from the Crystallography Open Database"}, "notes_on_the_results": {"notes": ["Band gap by G₀W₀: 5.55 eV, indirect, from R to Γ. The least direct gap is 5.89 eV, at Γ.", "In HSE06, G₀W₀'s two edge states lie 4.69 eV apart. With bare exact exchange in place of HSE06's exchange and correlation they would lie 13.8 eV apart, so screening takes back 8.2 eV. The quasiparticles' weights Z are 0.78 at the top and 0.84 at the bottom.", "Convergence: 128 k-points, with the screening and the empty bands cut off at 100 eV, give an unconverged 5.14 eV. Extrapolating the mesh, from 32 and 128 points, changes that by 0.00 eV. Extrapolating the basis, by runs with harder PAW files and cutoffs of up to 400 eV on a coarser mesh, from r²SCAN, and by a remainder that is fitted to higher cutoffs in small cells, changes it by +0.41 eV. The numerical error is about ±0.07 eV, mostly from the basis.", "Spin–orbit coupling narrows r²SCAN's gap by 0.03 eV."], "on_the_method": {"caveats": ["The numerical error is about ±0.07 eV, mostly from the basis."], "uncertainty_of_the_calculation": {"band gap": "0.07 eV"}}}, "run_times": {"this_calculation": ["G₀W₀@HSE06 quasiparticle energies with their ground state, 2 runs (5 atoms, 189 bands, 100 eV screening cutoff): 34 s (32 k-points) and 2.6 min (128 k-points) on 4 vCPUs (Intel Xeon).", "G₀W₀@r²SCAN quasiparticle energies with their ground state, 4 runs (5 atoms, 2×2×2 k-mesh): from 4 s (189 bands, 100 eV screening cutoff) to 6.0 min (1,371 bands, 400 eV screening cutoff) on 4 vCPUs (Intel Xeon), summing to 7.5 min.", "r²SCAN single point with band energies (5 atoms, 128 k-points, bands at 10 k-points): 1 s on 4 vCPUs (Intel Xeon).", "r²SCAN+SOC single point with band energies (5 atoms, 128 k-points, with a search for the band edges over many further k-points): 15 s on 16 vCPUs (Intel Xeon).", "Together these used 47 vCPU-minutes."]}}